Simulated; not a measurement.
{"step": "MoI4* → MoI3* + I*", "covered_by": "Si*, 12 in the cell, or 10.7 a nm²", "face": "Mo(110)", "about": "Part of a network of reactions for the thermal atomic layer deposition of Mo on itself. The slab was cut from the crystal at rev-vdW-DF2's lattice (a = 3.149 Å), and is 6.7 Å thick, with its lowest 50% of atoms held. In rev-vdW-DF2's tests of this slab with Cl, CO and an adatom, a finer k-mesh than the energies' moved an energy of adsorption by up to 0.03 eV (1.5%), a wider cell (where the site was the same) by 0.02 eV (0.8%), and more held layers by 0.02 eV (0.9%), where the percentages are of those energies' mean size. ", "method": "Plane-wave PAW DFT in our DFT code. rev-vdW-DF2 made the structures and vibrations, from starts that learned potentials proposed, and r²SCAN+rVV10, optB88-vdW and RPBE are single points on those structures. optB88-vdW is close kin to rev-vdW-DF2, so their agreement shows little. RPBE has no dispersion, so it binds large fragments too weakly, to the slab and to each other. A star marks what is adsorbed. Energies are electronic, with no zero-point energy unless they say so. PET-MAD ran with D3 dispersion. The slab is Mo64, with its lowest 32 atoms held, in a cell of 1.12 nm² by 27.5 Å, with a dipole correction. Its k-mesh is 2×2 shifted for structures and 3×3 for energies, which are extrapolated from a Gaussian smearing of 0.2 eV. Each energy had a search for lower electronic states. rev-vdW-DF2's also tested for a magnet, and the other methods have spin only where it found one. In a bond or a structure the slab's atoms are marked (s) and the layer's (l), and z is from the slab's highest atom under the layer alone. Atoms count as bonded within 1.22 times the sum of their covalent radii plus 0.1 Å, and hollows of different stacking aren't told apart. Wavenumbers are with the slab held still, so by the reduced mass the stretch of a bond to one of its atoms is too low, by up to about half where that atom is much the lighter. The layer is held still too, so the stretch of a heavy atom's bond to one of its light atoms can be several times too low. The layer serves as the surface. Its atoms stay near their places in the lowest arrangement found in which all touch the slab, and none of the slab's moves by over about 1.8 Å. Each energy is taken against that layer alone. Whatever the equation names is added to the whole layer. Whether such a layer would form, or last at a process's temperature, isn't tested here. Each reactant and product is at its lowest found, in a cell of its own with the whole layer.", "the_layer_alone_in_rev-vdW-DF2": {"copies_by_their_bonds": {"Si to 4 Mo": 8, "Si to 3 Mo": 4}, "contacts_of_bonding_length_between_copies": {"Si–Si": 12}}, "search": "The learned potential PET-MAD began 18 scans and 40 guesses with the bonds half made, and refined the lowest. DFT tried 3 of its lowest paths, and a lower one may exist. Moves between sites are taken to be faster than the step.", "known_errors": ["Against 15 barriers of small molecules on Ru, Rh, Ir and NiAl, derived from measurements (three are those of functionals that match molecular beams, one of them RPBE), the mean absolute error was 0.41 eV (46% of the mean size) in rev-vdW-DF2, 0.50 (55%) in r²SCAN+rVV10, 0.35 (39%) in optB88-vdW and 0.16 (18%) in RPBE. On average rev-vdW-DF2 put the 7 from the gas 0.56 eV (77%) too low, the 5 splittings on the surface 0.29 eV (31%) too low and the 3 recombinations 0.28 eV (22%) too high. In rev-vdW-DF2, 29 differences between them of over 0.2 eV (0.87 on average) were 58% off, and 86% had the right sign. So rev-vdW-DF2 missed our pass mark (0.2 eV and 25%, with differences under 50% off and 85% right in sign). RPBE met it. Trends between faces are barely tested. No measured case had a halogen, a precursor or a large ligand, or was on Mo or a silicide.", "In all 26 whole reactions that were checked against tabulated enthalpies (of metal halides, carbonyls and RuO₄), all four methods put the way from the gaseous precursor to the film too far uphill, by a mean 1.6 to 1.9 eV a molecule (47% to 57% of the mean size). Their spread doesn't show this error, and how it's shared among the steps is unknown.", "That check is of clean faces. Among spectators only two values were checked, water's binding among O on Ru and CO's barrier to burning among O on Rh (with 0.44 of a layer, against the measured 0.5), and the mean absolute error was 0.18 eV (20% of the mean size) in rev-vdW-DF2, 0.33 (37%) in r²SCAN+rVV10, 0.18 (21%) in optB88-vdW and 0.27 (30%) in RPBE. These are too few for a pass.", "A lower arrangement may exist. A fragment that is no step's reactant has seldom had such a start.", "Of 161 random states and tops on covered faces, a search twice as long from another seed found one lower by over 0.1 eV for 29 (18%), by 1.12 eV at most, and only a higher one for 25. It found one for 1 of the 2 that had none.", "In 14 random cases with no spin in the narrower cells, VASP's r²SCAN+rVV10 gave the saddles' heights over their two ends within 0.008 eV of this program's on average (1.0% of their mean size), and 0.04 eV at worst."], "outcome": "The top is a saddle that was converged on DFT's forces, with a negative curvature along its mode. DFT relaxations from its two sides gave the structures before and after it. Those could stop at 0.05 eV/Å, so either may be a shelf and no true minimum.", "top_above_the_reactants_eV": {"covered": {"rev-vdW-DF2": 0.05, "r²SCAN+rVV10": 0.02, "optB88-vdW": 0.04, "RPBE": 0.03, "range": "0.03 eV, of values near zero (0.03 eV without RPBE)"}}, "top_above_the_free_molecule_eV": {"covered": {"rev-vdW-DF2": -3.07, "r²SCAN+rVV10": -3.12, "optB88-vdW": -2.91, "RPBE": -1.24, "range": "1.88 eV, 73% of their mean size (0.21 eV without RPBE)", "signs": "agree"}}, "rates": {"about": "By transition-state theory, at kT/h over the highest in free energy of the top and the two sides, with no tunnelling, diffusion or count of equivalent paths. Where two fragments meet, a constant is per site, and is to be multiplied by both coverages. The adsorbate's atoms vibrate harmonically on a rigid slab, with imaginary modes and those under 50 cm⁻¹ raised to that, which understates the entropy of what is loosely bound. They leave out the layer's own vibrations and the entropy of its arrangements. The products apart have no energy here, so no rise to them is counted.", "°C": [200, 300, 400], "forward": {"rev-vdW-DF2_zero_point_change_to_the_top_eV": -0.01, "rev-vdW-DF2_prefactor_over_the_top_at_300_°C_per_s": "2.1e+12", "log10_rate_constant_per_s": {"rev-vdW-DF2": [11.9, 11.9, 12.0], "r²SCAN+rVV10": [12.1, 12.2, 12.2], "optB88-vdW": [11.9, 12.0, 12.1], "RPBE": [12.0, 12.1, 12.1], "range": [0.2, 0.3, 0.2], "range_without_RPBE": [0.2, 0.3, 0.2]}}, "from_the_gas": {"about": "Of an ideal gas that is trapped at every collision, and then either leaves or takes this step, on 15 sites a nm².", "collisions_per_site_and_s_at_10_Pa": [3300.0, 3000.0, 2800.0], "log10_chance_per_collision": {"rev-vdW-DF2": [0.0, 0.0, 0.0], "r²SCAN+rVV10": [0.0, 0.0, 0.0], "optB88-vdW": [0.0, 0.0, 0.0], "RPBE": [0.0, 0.0, 0.0], "range": [0.0, 0.0, 0.0], "range_without_RPBE": [0.0, 0.0, 0.0]}}}, "in_rev-vdW-DF2": {"apart": {"MoI4*": "Mo to 1 Mo and 3 Si; I to 1 Si (×2)"}, "along_the_path": {"before": {"eV_against_the_top_on_the_structures_mesh": -0.05, "parting_Mo1–I5_Å": 2.97, "bonded": "Mo to 1 Mo and 3 Si; I to 1 Si (×2)"}, "top": {"eV_against_the_top_on_the_structures_mesh": 0.0, "parting_Mo1–I5_Å": 3.44, "bonded": "Mo to 1 Mo and 3 Si; I to 1 Si (×2)"}, "after": {"eV_against_the_top_on_the_structures_mesh": -0.4, "parting_Mo1–I5_Å": 4.79, "bonded": "Mo to 1 Mo and 3 Si; I to 1 Si (×3)"}}, "at_the_top": {"bonds_to_the_slab_Å": {"Mo1–Si(l)": [2.48, 2.53, 2.56], "Mo1–Mo(s)": [3.38], "I2–Si(l)": [2.69], "I5–Si(l)": [2.51]}, "own_bonds_Å": {"Mo1–I2": 2.9, "Mo1–I3": 2.73, "Mo1–I4": 2.74}, "bader_charge_e": -0.59, "bader_charges_e": {"Mo1": 0.67, "I2": -0.22, "I3": -0.32, "I4": -0.36, "I5": -0.36}, "work_function_eV": {"the_layer_alone": 5.19, "with_it": 5.15}, "wavenumbers_cm-1": "41i 27 32 40 45 55 66 79 83 102 111 133 155 179 217", "structure_Å": "Mo1 0.00 0.00 3.41; I2 0.13 -2.77 4.27; I3 2.34 0.48 4.73; I4 -1.89 0.07 5.39; I5 -0.16 3.34 4.21; Mo(s) 0.05 -0.06 0.03; Si(l) -1.61 -1.24 2.00; Si(l) -1.59 1.19 1.84; Si(l) 1.60 -1.22 1.83; Si(l) 0.06 -3.81 1.79; Si(l) -0.01 3.78 1.74"}}, "doubts": ["Some of these results are doubtful; see the notes after them."], "notes_on_the_results": {"doubts": ["In rev-vdW-DF2 1 of 5 starts of MoI4* didn't stay as they were. The lowest of those became MoI* + 3 I*, 1.32 eV below the given state, which may be short-lived."]}, "run_times": ["a search for a fragment's layers with the learned potential PET-MAD (89 atoms): 1,412 s on 16 vCPUs (AMD EPYC).", "anneals by molecular dynamics, and relaxations with a learned potential, and not DFT (76 atoms): 113 s on one shared H100.", "relaxations with a learned potential, and not DFT (76 atoms): 1 s on one shared H100.", "rev-vdW-DF2 relaxation of a slab in our DFT code, 5 runs (76 atoms): 47 to 74 s each on 16 vCPUs (AMD EPYC).", "rev-vdW-DF2 single point on a slab in our DFT code, with a search for lower electronic states, 4 runs (76 to 81 atoms): 39 to 340 s each on 16 vCPUs (AMD EPYC).", "a search for a fragment's poses with the learned potential PET-MAD (81 atoms): 825 s on 16 vCPUs (Intel Xeon).", "a search for a step's saddles with the learned potential PET-MAD (81 atoms): 602 s on 16 vCPUs (AMD EPYC).", "rev-vdW-DF2 search for a saddle and its ends in our DFT code, with the learned potential PET-MAD choosing the steps (81 atoms): 1,359 s on 16 vCPUs (AMD EPYC).", "r²SCAN+rVV10 single point on a slab in our DFT code, with a search for lower electronic states, 2 runs (76 to 81 atoms): 149 to 447 s each on 16 vCPUs (AMD EPYC, Intel Xeon).", "optB88-vdW single point on a slab in our DFT code, with a search for lower electronic states, 2 runs (76 to 81 atoms): 47 to 136 s each on 16 vCPUs (AMD EPYC, Intel Xeon).", "RPBE single point on a slab in our DFT code, with a search for lower electronic states, 2 runs (76 to 81 atoms): 33 to 182 s each on 16 vCPUs (AMD EPYC, Intel Xeon).", "rev-vdW-DF2 force constants of an adsorbate by finite differences in our DFT code (81 atoms): 500 s on 16 vCPUs (AMD EPYC)."]}